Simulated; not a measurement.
{"formula": "CuPSe4", "space_group": "C2/c", "property": "refractive index and optical absorption", "method": {"name": "r²SCAN+rVV10 by independent particles, moved to HSE06's gap, without excitons, local fields, phonons or spin–orbit coupling", "program": "dft", "known_error": "In our tests on 54 crystals with direct gaps over 1.2 eV, it missed the refractive index measured below the gap by 3% on average, while Abbe numbers were about a quarter too high, and absorption near the edge was often only half the measured."}, "notes": ["Local fields would lower the index and the absorption most for light polarised perpendicular to its chains.", "The onsets share the error of HSE06's gap. In our tests on 80 compounds of Cu or Ag, HSE06 missed the measured gap by 0.35 eV on average, and was usually too narrow.", "Coordinates of k are in the reciprocal axes of the conventional cell.", "The remaining notes are on the crystal's structure and ground state.", "r²SCAN+rVV10 puts Cu's and Ag's filled d levels too high, so such a compound's gap is typically 0.6 to 1.1 eV too narrow, and can close."], "structure": {"cell": {"a": 12.777, "b": 9, "c": 5.842, "beta": 105.59}, "sites": [["Cu", "4c", 0.25, 0.25, 0], ["P", "4e", 0, 0.7482, 0.25], ["Se", "8f", 0.0992, 0.3743, 0.0601], ["Se", "8f", 0.1354, 0.1288, 0.6717]], "relaxed_in": "r²SCAN+rVV10", "starting_structure": "a calculated one from the Alexandria database"}, "values": {"refractive_index_at_long_wavelengths": 3.0, "electronic_permittivity": 8.98, "refractive_index_at_589_nm": 3.41, "refractive_index_at_589_nm_by_polarisation": {"at 24° from c": 2.77, "along b": 3.05, "at 40° from a": 4.24}, "birefringence_at_long_wavelengths": 0.711, "birefringence_at_589_nm": 1.47, "abbe_number": null, "onset_of_direct_absorption_at_1_per_μm_eV": 1.4, "onset_above_band_gap_eV": 0.12, "onset_of_direct_absorption_at_10_per_μm_eV": 1.61, "direct_absorption_at_589_nm_per_μm": 33, "efficiency_of_an_ideal_solar_cell_0.5_μm_thick_by_direct_absorption_percent": 29.7}, "ground_state": {"method": "r²SCAN+rVV10", "program": "dft", "energy_above_hull_meV_per_atom": 45, "magnetic_order": "none"}, "notes_on_the_results": {"notes": ["Every transition is moved up by 0.52 eV, which makes the least direct gap 1.35 eV, as in HSE06. The band gap in HSE06 is 1.28 eV, and without phonons nothing is absorbed between the two.", "The transition across r²SCAN+rVV10's least direct gap, at a point near k = (0.04, 0, −0.19), is forbidden or nearly so: its Kane energy 2|p|²/m is under 0.01 eV. The first transition at that point whose mean Kane energy is 1 eV or more lies 0.65 eV higher.", "Some polarisation reaches 1 per μm at 1.37 eV, and at 1.45 eV all of them do, a spread of 0.08 eV. The first polarisation lies nearly perpendicular to the ab plane and the last at 4° from b, 89° apart.", "Up to 8 eV, the mean ε₂, smoothed, has peaks of 10 at 2.1 eV, 6.2 at 4.5 eV and 7.5 at 6.7 eV.", "Light of 589 nm lies above the direct gap, so the index there is the real part of a complex one, which we haven't tested and which can change fast with the wavelength. The mean index doesn't rise from 656 nm to 486, where it is 3.50 and 2.57, so it has no Abbe number.", "Sunlight (AM1.5G) offers 36.4 mA/cm² above the band gap of 1.28 eV, of which a film 500 nm thick on a mirror, with no reflection at its front, absorbs 33.0 by direct transitions. With only the radiative loss of a perfect absorber with that gap, a film's efficiency would be 29.7%.", "The remaining notes are on the crystal's structure and ground state.", "The crystal's relaxation began in space group P-1 with 12 atoms in the primitive cell, and ended within 0.03 Å of the higher symmetry of space group C2/c."]}, "run_times": {"this_property": ["HSE06 single point with band energies (12 atoms, 45 k-points, bands at 11 k-points): 42 s on 16 vCPUs (AMD EPYC).", "r²SCAN+rVV10 single point with independent-particle optics, 2 runs (12 atoms, 100 k-points): 21 s (1 k-point for the optics, 19 empty bands) and 6.4 min (59 empty bands) on 16 vCPUs (AMD EPYC).", "Together these used 2.0 vCPU-hours."]}}